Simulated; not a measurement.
{"formula": "Co3Ni12Al", "space_group": "P4/mmm", "property": "plasma frequency and Fermi velocity", "method": {"name": "r²SCAN", "program": "The DFT code and BoltzTraP2 26.3.1", "known_error": "In our tests on 28 metals, its plasma frequencies missed the measured ones by 13% in the median and were mostly too high, most of all in the magnets Fe and FeSn, at 1.7 and 2.6 times the measured."}, "notes": ["BoltzTraP2 interpolated the bands from 784 irreducible k-points. The sums over the Fermi surface are at 300 K, without spin–orbit coupling. The plasma frequency is Drude's, unscreened. All electrons are taken to have one mean free path λ, which isn't calculated. Correlations that make electrons heavier are left out.", "These are the figures of the magnetic order that is given, and can change much with that order.", "The remaining notes are on the crystal's structure and ground state.", "r²SCAN puts the magnetic metals Cr, Fe and Co too low in energy beside many of their compounds, so one that has been made can seem unstable, most of all where that element is among its competing phases.", "r²SCAN can give a metal moments that are too large, or that the real one lacks, and can choose the wrong order."], "values": {"plasma_frequency_eV": 5.14, "rms_fermi_velocity_1e5_m_per_s": 3.63, "resistivity_times_mean_free_path_1e-16_ohm_m2": 9.16, "lowest_plasma_frequency_eV": 4.49, "highest_plasma_frequency_eV": 5.43, "resistivity_times_mean_free_path_along_best_axis_1e-16_ohm_m2": 7.78, "resistivity_times_mean_free_path_along_worst_axis_1e-16_ohm_m2": 14.2, "spin_polarisation_of_current_percent": 52}, "structure": {"cell": {"a": 3.488, "c": 14.093}, "sites": [["Co", "1a", 0, 0, 0], ["Co", "2g", 0, 0, 0.2486], ["Ni", "1c", 0.5, 0.5, 0], ["Ni", "1d", 0.5, 0.5, 0.5], ["Ni", "2h", 0.5, 0.5, 0.249], ["Ni", "4i", 0, 0.5, 0.1243], ["Ni", "4i", 0, 0.5, 0.3724], ["Al", "1b", 0, 0, 0.5]], "relaxed_in": "r²SCAN", "starting_structure": "a calculated one, made by putting other elements into a structure from the Materials Project or the Crystallography Open Database and relaxing it with the learned potential PET-OMat"}, "ground_state": {"method": "r²SCAN", "program": "dft", "energy_above_hull_meV_per_atom": 23, "magnetic_order": "ferromagnetic"}, "notes_on_the_results": {"notes": ["The plasma frequency is 5.43 eV in the ab plane and 4.49 along c, with a root mean square of 5.14.", "The resistivity times λ is 7.78 × 10⁻¹⁶ Ω m² in the ab plane and 14.2 along c, with a harmonic mean of 9.16.", "The mean plasma frequency is 4.48 eV for the majority spin and 2.51 eV for the minority spin, which add in squares. In these sums the two spins have 0.15 and 0.67 states per eV and atom, with root-mean-square velocities of 7.32 and 1.97 × 10⁵ m/s. With one relaxation time, the current's spin polarisation is 52%, in favour of the majority spin."]}, "run_times": {"this_property": ["r²SCAN single point with band energies, 14 runs (16 atoms, 1,568 k-points, spin-polarised): from 54 s (bands at 63 k-points) to 85 s (bands at 196 k-points) on 16 vCPUs, summing to 17 min.", "BoltzTraP2, band interpolation and Boltzmann transport, 4 runs (16 atoms): from 32 s (31 bands, 315 irreducible k-points) to 46 s (31 bands, 784 irreducible k-points) on 4 vCPUs (AMD EPYC), summing to 2.5 min.", "Together these used 4.7 vCPU-hours."]}}